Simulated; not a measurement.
{"formula": "SnGe4Te4Se", "space_group": "R3m", "property": "Seebeck coefficient against doping and temperature", "of": {"carriers": "holes"}, "method": {"name": "Boltzmann equation at a constant relaxation time, on HSE06's bands with spin–orbit coupling, as our own script fitted them to its levels and r²SCAN's", "program": "The DFT code and BoltzTraP2 26.3.1", "known_error": "In our tests on 16 doped crystals with gaps under 1 eV in r²SCAN, it missed 66 measured coefficients by 20 μV/K in the median, and nine in ten by under 70. Our checks add no k-points between the lines that a note describes, so a value can occasionally be off by several times what they show, above all where many bands cross near an edge, as in a supercell."}, "notes": ["The undoped values hang on the gap, and the coefficient above all on the assumption that electrons and holes have the same relaxation time. At 300 K they hold only for a perfect crystal, since a real one's defects can outnumber so few carriers.", "Each mass is that of one parabolic band with as many holes and the same conductivity or Seebeck coefficient. Those are of the holes alone, and count the undoped crystal's own among them.", "The values without an axis are for grains of all orientations side by side.", "While one sign of carrier conducts, the coefficient depends on how the relaxation time changes with energy, and not on its length. The second set of values has scattering in proportion to the density of states, which in doped crystals missed measurements by more, nearly always falling short, and sometimes had the wrong sign.", "The highest power factor is sought among the dopings of 10¹⁷ to 10²¹ per cm³ that give the coefficient the carriers' own sign, and leave the Fermi level within 0.5 eV of the gap.", "Doping only moves the Fermi level in the static crystal's bands, which is crude at 10²¹ per cm³. Phonon drag and polarons are left out, and whether the crystal can be so doped or so heated isn't calculated.", "The remaining notes are on the crystal's structure and ground state.", "Without spin–orbit coupling, a narrow gap in r²SCAN+rVV10 of a compound of Sb, Te, Hg or Tl can be too wide as well as too narrow."], "structure": {"cell": {"a": 4.179, "c": 54.037}, "sites": [["Sn", "3a", 0, 0, 0], ["Ge", "3a", 0, 0, 0.1965], ["Ge", "3a", 0, 0, 0.3971], ["Ge", "3a", 0, 0, 0.5959], ["Ge", "3a", 0, 0, 0.7969], ["Te", "3a", 0, 0, 0.0909], ["Te", "3a", 0, 0, 0.2897], ["Te", "3a", 0, 0, 0.4907], ["Te", "3a", 0, 0, 0.8902], ["Se", "3a", 0, 0, 0.6934]], "relaxed_in": "r²SCAN+rVV10", "starting_structure": "a calculated one from the Materials Project"}, "values": {"net_doping_per_cm3": [1e+18, 1e+19, 1e+20, 1e+21], "seebeck_coefficient_microvolt_per_K": {"300 K": [486, 290, 113, 32], "600 K": [544, 378, 192, 63], "900 K": [93, 386, 244, 90]}, "seebeck_coefficient_with_scattering_by_density_of_states_microvolt_per_K": {"300 K": [441, 246, 84, 11], "600 K": [468, 327, 142, 23], "900 K": [-22, 308, 183, 39]}, "seebeck_coefficient_by_axis_microvolt_per_K": {"a": {"300 K": [491, 294, 115, 31], "600 K": [555, 379, 190, 61], "900 K": [163, 395, 241, 88]}, "c": {"300 K": [471, 276, 106, 35], "600 K": [511, 376, 196, 68], "900 K": [-63, 358, 253, 98]}}, "conductivity_over_relaxation_time_1e18_per_ohm_m_s": {"300 K": [0.13, 1.3, 12, 95], "600 K": [0.12, 1.2, 11, 92], "900 K": [0.48, 1.2, 11, 87]}, "conductivity_over_relaxation_time_by_axis_1e18_per_ohm_m_s": {"a": {"300 K": [0.14, 1.4, 14, 110], "600 K": [0.14, 1.4, 13, 100], "900 K": [0.49, 1.3, 12, 97]}, "c": {"300 K": [0.094, 0.92, 7.8, 74], "600 K": [0.085, 0.8, 7.5, 70], "900 K": [0.44, 0.84, 7.3, 66]}}, "undoped_seebeck_coefficient_microvolt_per_K": {"300 K": -66, "600 K": -36, "900 K": -22}, "undoped_seebeck_coefficient_with_scattering_by_density_of_states_microvolt_per_K": {"300 K": -535, "600 K": -235, "900 K": -113}, "undoped_seebeck_coefficient_by_axis_microvolt_per_K": {"a": {"300 K": 243, "600 K": 102, "900 K": 52}, "c": {"300 K": -511, "600 K": -275, "900 K": -168}}, "undoped_conductivity_over_relaxation_time_1e18_per_ohm_m_s": {"300 K": 3.5e-05, "600 K": 0.035, "900 K": 0.47}, "undoped_conductivity_over_relaxation_time_by_axis_1e18_per_ohm_m_s": {"a": {"300 K": 3.1e-05, "600 K": 0.033, "900 K": 0.47}, "c": {"300 K": 4.3e-05, "600 K": 0.038, "900 K": 0.47}}, "undoped_carriers_of_each_sign_per_cm3": {"300 K": 130000000000000.0, "600 K": 1.4e+17, "900 K": 2e+18}, "fermi_level_below_the_valence_band_top_eV": {"300 K": [-0.08, -0.02, 0.07, 0.32], "600 K": [-0.22, -0.1, 0.04, 0.31], "900 K": [-0.31, -0.2, -0.01, 0.29]}, "conductivity_mass_in_electron_masses": {"300 K": [0.22, 0.22, 0.23, 0.3], "600 K": [0.24, 0.24, 0.25, 0.31], "900 K": [0.26, 0.26, 0.27, 0.33]}, "seebeck_mass_in_electron_masses": {"300 K": [0.95, 0.94, 0.9, 1.1], "600 K": [0.95, 0.95, 0.96, 1.1], "900 K": [0.99, 0.99, 1.0, 1.1]}, "highest_power_factor_over_relaxation_time_1e10_W_per_m_K2_s": {"300 K": 16, "600 K": 47, "900 K": 82}, "doping_at_that_power_factor_per_cm3": {"300 K": 6e+19, "600 K": 3e+20, "900 K": 4e+20}, "seebeck_coefficient_at_that_power_factor_microvolt_per_K": {"300 K": 152, "600 K": 114, "900 K": 140}, "gap_of_these_bands_eV": 0.61}, "ground_state": {"method": "r²SCAN+rVV10", "program": "dft", "energy_above_hull_meV_per_atom": 33, "magnetic_order": "none"}, "notes_on_the_results": {"notes": ["The bands are r²SCAN's, corrected by a fit to HSE06's own levels at 46 k-points. Near the edges the fit misses a point that is left out of it by about 8 meV, on average.", "The bands have a gap of 0.61 eV. HSE06 was made self-consistent on a thin k-mesh, which can widen a narrow gap by about 0.05 eV.", "The sums count the calculated bands' states within 1.2 eV of the band edges, with BoltzTraP2's limit on the Fermi function's argument (fd._FD_XMAX) set to 60. For the second set, our script finds the mean squared velocity at each energy in bins of 0.005 meV, on up to eight randomly shifted k-meshes.", "BoltzTraP2 interpolated the bands from 3,810 k-points that symmetry leaves distinct, and misses further points near the edges by about 3 meV. The crystal's lattice planes lie up to 18.0 Å apart, so each k-point near a band edge was put on a line of 16 across the zone, at right angles to those planes. As a check, the sums were repeated with lines of half as many, and with a Fourier series that is smoother from one line to the next, each time with other random shifts. That changes the given tables of Seebeck coefficients and conductivities by 3% or less, with a coefficient's size taken as at least 86 μV/K and at most 500.", "The undoped crystal's own electrons and holes change the coefficient by 10 μV/K or more up to 10¹⁸ per cm³ at 600 K and up to 10¹⁹ at 900 K, and the second set's often at heavier doping and lower temperature too. Those values hang on the gap, and on giving electrons and holes the same relaxation time."]}, "run_times": {"this_property": ["r²SCAN single point, 2 runs (10 atoms): 9 s (49 k-points) and 16 s (169 k-points) on 4 vCPUs (AMD EPYC).", "r²SCAN single point with band energies, 3 runs (10 atoms, 100 k-points): from 24 s (bands at 36 k-points) to 34 s (bands at 56 k-points) on 4 vCPUs (AMD EPYC), summing to 92 s.", "r²SCAN+SOC single point with band energies, 12 runs (10 atoms, 100 k-points): from 15 s (bands at 4 k-points) to 61 s (bands at 84 k-points) on 16 vCPUs, summing to 8.0 min.", "Gaussian-process model of a hybrid's correction to the bands, 4 runs: 4 to 7 s each on 4 vCPUs, summing to 22 s.", "HSE06+SOC single point with band energies, 3 runs (10 atoms, 16 k-points, light settings): from 6.0 min (bands at 12 k-points) to 9.1 min (bands at 18 k-points) on 16 vCPUs, summing to 22 min.", "r²SCAN+SOC single point with band energies, 33 runs (10 atoms, 100 k-points): from 74 s to 5.7 min (both of those: bands at 97 k-points) on 16 vCPUs (Intel Xeon), summing to 85 min.", "BoltzTraP2, band interpolation and Boltzmann transport, 3 runs (10 atoms, 22 bands): from 83 s (1,914 irreducible k-points) to 2.8 min (3,810 irreducible k-points) on 4 vCPUs, summing to 6.8 min.", "Together these used 31 vCPU-hours."]}}